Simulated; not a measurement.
{"material": "monolayer WSSe (Se side down) on W(110)", "family": "contacts to monolayer semiconductors", "design": {"channel": "Se-down-WSSe", "contact": "W", "face": null}, "system": "monolayer WSSe (Se side down) on W(110)", "channel": "WSSe (Se side down)", "contact": "W", "contact_structure": "bcc", "contact_face": "(110)", "method": "One unstrained sheet on a slab of the contact, relaxed in r²SCAN+rVV10 by our DFT code, with 0.1 eV of Gaussian smearing, from a structure that the learned potential PET-MAD had chosen and relaxed. The free sheet's HSE06 band edges, with spin–orbit shifts from r²SCAN in VASP, are placed by the electrostatic potential at the sheet's innermost atoms. The values are the cells' weighted mean.", "check_against_measurements": {"summary": "Against published spectra of 18 monolayers on clean conductors (such as those of Bruix et al.), hole barriers were 0.20 eV off (root mean square, and 0.64 at worst), and the change from one channel to another 0.13 eV off, while three monolayer transistors' electron barriers (Xing et al. and Liu et al.) were 0.16 to 0.63 eV under the calculated ones. The change from one contact to another is much less sure: in those spectra it was 0.23 eV off, no better than predicting no change (0.20), and in devices, mostly of thicker flakes that were calculated as one sheet, it was 0.34 eV off against 0.42, a gain that rests on one laboratory's series, with only 5 of 14 large calculated changes measured at half their size or more. One more measured contact gave no result, as its relaxation didn't settle. A later comparison, with one spectrum each of MoSSe, WSSe, PtTe₂, phosphorene, arsenene and PbI₂ (such as that of Sakano et al.), was worse: their hole barriers were 0.38 eV off (0.73 for phosphorene), and a change of channel 0.41 eV, against 0.73 for predicting none. Beyond those, only the dichalcogenides of Mo and W, PtSe₂, InSe and GaSe were compared. The other properties, the metallic compounds and most of the other contacts weren't.", "properties": {"electron barrier": {"bar": "missed, with an error of 0.23 eV in a change of contact in spectra, against 0.20 for predicting no change, though it met the bar in devices and, over all the spectra, for a change of channel", "least_change_taken_as_resolved": "0.45 eV"}, "hole barrier": {"bar": "missed, with an error of 0.23 eV in a change of contact in spectra, against 0.20 for predicting no change, though it met the bar in devices and, over all the spectra, for a change of channel", "least_change_taken_as_resolved": "0.45 eV"}}, "failed": {"a barrier's change between two contacts, against spectra": "an error in a change of 0.23 eV, against a bar of 0.40 and 0.20 for predicting no change, though it beat that against devices"}}, "limits": "This is an ideal, clean and static contact to an undoped sheet, unlike a metal that is evaporated straight onto one. The free sheet's edges are moved rigidly, which leaves out the contact's screening of the gap and the mixing of their states. Barriers read from transistors can be far lower. Only pure Fe, Co and Ni have spin, and no charge density wave is looked for. The sheet can shift one thin slab's work function by up to about 0.3 eV.", "notes": ["its edges are moved with the potential at its middle, so once carriers enter a band that lies on one side, the barriers can be off by about 0.3 eV"], "caution": "Some of these results are doubtful; see the notes after them.", "definitions": "The electron barrier is the sheet's conduction edge less the Fermi level, and the hole barrier the Fermi level less its valence edge. The spacing is between the two facing planes of atoms. The work of separation parts the two without letting either relax.", "free_sheet": {"structure": "Janus 2H", "lattice_A": [3.233, 3.233], "ionisation_energy_eV": 5.216, "electron_affinity_eV": 3.286}, "values": {"electron_barrier_eV": 0.936, "hole_barrier_eV": 0.994, "work_function_of_slab_underside_eV": 5.023, "vacuum_level_change_on_adding_sheet_eV": -0.138, "rigid_work_of_separation_J_per_m2": 1.385, "spacing_between_outer_planes_A": 2.541}, "cells": [{"contact_thickness": "4 planes", "contact_strains": [0.0227, -0.0258], "area_A2": 63.36, "weight": 0.5, "values": {"electron_barrier_eV": 0.945, "hole_barrier_eV": 0.985, "work_function_of_slab_underside_eV": 5.044, "vacuum_level_change_on_adding_sheet_eV": -0.15, "rigid_work_of_separation_J_per_m2": 1.378, "spacing_between_outer_planes_A": 2.54}, "largest_force_eV_per_A": 0.02, "structure_from_learned_potential": {"cell_A": [[3.233, 0.0, 0.0], [-1.616, 19.599, 0.0], [0.0, 0.0, 26.462]], "symbols": ["W", "S", "Se", "W", "S", "Se", "W", "S", "Se", "W", "S", "Se", "W", "S", "Se", "W", "S", "Se", "W", "S", "Se", "W", "W", "W", "W", "W", "W", "W", "W", "W", "W", "W", "W", "W", "W", "W", "W", "W", "W", "W", "W", "W", "W", "W", "W", "W", "W", "W", "W", "W", "W", "W", "W", "W", "W", "W", "W"], "positions_A": [[0.898, 14.291, 17.878], [0.805, 16.169, 19.378], [0.832, 16.148, 16.108], [2.391, 17.09, 17.84], [2.291, 18.931, 19.418], [2.272, 19.008, 16.173], [0.648, 19.898, 17.909], [0.644, 21.752, 19.462], [0.612, 21.761, 16.211], [2.259, 22.68, 17.922], [2.325, 24.58, 19.401], [2.29, 24.51, 16.154], [0.733, 25.489, 17.848], [0.844, 27.349, 19.384], [0.84, 27.38, 16.118], [2.493, 28.292, 17.863], [2.546, 30.135, 19.438], [2.57, 30.189, 16.193], [0.943, 31.086, 17.917], [0.909, 32.971, 19.426], [0.943, 32.932, 16.185], [1.778, 2.176, 13.65], [0.145, -0.018, 13.631], [1.626, 6.536, 13.563], [0.117, 4.374, 13.626], [1.447, 10.874, 13.642], [-0.115, 8.704, 13.598], [1.543, 15.252, 13.594], [-0.155, 13.076, 13.64], [0.058, 17.42, 13.566], [0.0, 2.178, 11.411], [1.616, 0.0, 11.411], [0.0, 6.533, 11.411], [1.616, 4.355, 11.411], [0.0, 10.888, 11.411], [1.616, 8.711, 11.411], [0.0, 15.244, 11.411], [1.616, 13.066, 11.411], [1.616, 17.421, 11.411], [1.616, 2.178, 9.163], [1.616, 19.599, 9.163], [1.616, 6.533, 9.163], [0.0, 4.355, 9.163], [1.616, 10.888, 9.163], [0.0, 8.711, 9.163], [1.616, 15.244, 9.163], [0.0, 13.066, 9.163], [0.0, 17.421, 9.163], [0.0, 2.178, 7.0], [0.0, 19.599, 7.0], [0.0, 6.533, 7.0], [1.616, 4.355, 7.0], [0.0, 10.888, 7.0], [1.616, 8.711, 7.0], [0.0, 15.244, 7.0], [1.616, 13.066, 7.0], [1.616, 17.421, 7.0]]}, "structure_after_dft": {"cell_A": [[3.233, 0.0, 0.0], [-1.616, 19.599, 0.0], [0.0, 0.0, 26.462]], "symbols": ["W", "S", "Se", "W", "S", "Se", "W", "S", "Se", "W", "S", "Se", "W", "S", "Se", "W", "S", "Se", "W", "S", "Se", "W", "W", "W", "W", "W", "W", "W", "W", "W", "W", "W", "W", "W", "W", "W", "W", "W", "W", "W", "W", "W", "W", "W", "W", "W", "W", "W", "W", "W", "W", "W", "W", "W", "W", "W", "W"], "positions_A": [[0.932, 14.28, 17.889], [0.832, 16.169, 19.363], [0.881, 16.128, 16.088], [2.428, 17.087, 17.832], [2.32, 18.914, 19.41], [2.305, 19.006, 16.158], [0.68, 19.881, 17.914], [0.675, 21.745, 19.446], [0.648, 21.748, 16.206], [2.29, 22.674, 17.916], [2.364, 24.583, 19.369], [2.312, 24.51, 16.126], [0.764, 25.501, 17.829], [0.892, 27.335, 19.389], [0.889, 27.42, 16.114], [2.536, 28.295, 17.89], [2.581, 30.124, 19.461], [2.6, 30.188, 16.212], [0.974, 31.076, 17.947], [0.94, 32.969, 19.434], [0.975, 32.911, 16.194], [1.77, 2.182, 13.645], [0.15, -0.004, 13.639], [1.599, 6.541, 13.562], [0.101, 4.37, 13.623], [1.458, 10.884, 13.652], [-0.129, 8.707, 13.62], [1.56, 15.262, 13.602], [-0.138, 13.08, 13.641], [0.073, 17.432, 13.568], [0.0, 2.178, 11.418], [1.616, 0.0, 11.418], [0.0, 6.533, 11.418], [1.616, 4.355, 11.418], [0.0, 10.888, 11.418], [1.616, 8.711, 11.418], [0.0, 15.244, 11.418], [1.616, 13.066, 11.418], [1.616, 17.421, 11.418], [1.616, 2.178, 9.169], [1.616, 19.599, 9.169], [1.616, 6.533, 9.169], [0.0, 4.355, 9.169], [1.616, 10.888, 9.169], [0.0, 8.711, 9.169], [1.616, 15.244, 9.169], [0.0, 13.066, 9.169], [0.0, 17.421, 9.169], [0.0, 2.178, 6.995], [0.0, 19.599, 6.995], [0.0, 6.533, 6.995], [1.616, 4.355, 6.995], [0.0, 10.888, 6.995], [1.616, 8.711, 6.995], [0.0, 15.244, 6.995], [1.616, 13.066, 6.995], [1.616, 17.421, 6.995]]}}, {"contact_thickness": "5 planes", "contact_strains": [0.0227, -0.0258], "area_A2": 63.36, "weight": 0.5, "values": {"electron_barrier_eV": 0.928, "hole_barrier_eV": 1.002, "work_function_of_slab_underside_eV": 5.002, "vacuum_level_change_on_adding_sheet_eV": -0.125, "rigid_work_of_separation_J_per_m2": 1.392, "spacing_between_outer_planes_A": 2.542}, "largest_force_eV_per_A": 0.02, "structure_from_learned_potential": {"cell_A": [[3.233, 0.0, 0.0], [-1.616, 19.599, 0.0], [0.0, 0.0, 28.715]], "symbols": ["W", "S", "Se", "W", "S", "Se", "W", "S", "Se", "W", "S", "Se", "W", "S", "Se", "W", "S", "Se", "W", "S", "Se", "W", "W", "W", "W", "W", "W", "W", "W", "W", "W", "W", "W", "W", "W", "W", "W", "W", "W", "W", "W", "W", "W", "W", "W", "W", "W", "W", "W", "W", "W", "W", "W", "W", "W", "W", "W", "W", "W", "W", "W", "W", "W", "W", "W", "W"], "positions_A": [[2.511, 3.421, 20.13], [2.415, 5.297, 21.634], [2.441, 5.281, 18.363], [4.0, 6.22, 20.097], [3.904, 8.061, 21.675], [3.885, 8.137, 18.43], [2.261, 9.027, 20.165], [2.26, 10.882, 21.715], [2.228, 10.888, 18.464], [3.875, 11.808, 20.174], [3.944, 13.708, 21.654], [3.909, 13.639, 18.406], [2.352, 14.617, 20.102], [2.465, 16.476, 21.64], [2.462, 16.511, 18.376], [4.114, 17.422, 20.12], [4.164, 19.265, 21.693], [4.188, 19.316, 18.448], [2.561, 20.214, 20.171], [2.524, 22.1, 21.678], [2.558, 22.061, 18.437], [1.464, 2.189, 15.892], [-0.169, -0.013, 15.895], [1.678, 6.531, 15.82], [-0.069, 4.363, 15.844], [1.778, 10.888, 15.902], [0.146, 8.692, 15.884], [1.623, 15.247, 15.814], [0.116, 13.085, 15.877], [-0.117, 17.414, 15.852], [0.0, 2.178, 13.665], [1.616, 0.0, 13.665], [0.0, 6.533, 13.665], [1.616, 4.355, 13.665], [0.0, 10.888, 13.665], [1.616, 8.711, 13.665], [0.0, 15.244, 13.665], [1.616, 13.066, 13.665], [1.616, 17.421, 13.665], [1.616, 2.178, 11.407], [1.616, 19.599, 11.407], [1.616, 6.533, 11.407], [0.0, 4.355, 11.407], [1.616, 10.888, 11.407], [0.0, 8.711, 11.407], [1.616, 15.244, 11.407], [0.0, 13.066, 11.407], [0.0, 17.421, 11.407], [0.0, 2.178, 9.163], [0.0, 19.599, 9.163], [0.0, 6.533, 9.163], [1.616, 4.355, 9.163], [0.0, 10.888, 9.163], [1.616, 8.711, 9.163], [0.0, 15.244, 9.163], [1.616, 13.066, 9.163], [1.616, 17.421, 9.163], [1.616, 2.178, 7.0], [0.0, 0.0, 7.0], [1.616, 6.533, 7.0], [0.0, 4.355, 7.0], [1.616, 10.888, 7.0], [0.0, 8.711, 7.0], [1.616, 15.244, 7.0], [0.0, 13.066, 7.0], [0.0, 17.421, 7.0]]}, "structure_after_dft": {"cell_A": [[3.233, 0.0, 0.0], [-1.616, 19.599, 0.0], [0.0, 0.0, 28.715]], "symbols": ["W", "S", "Se", "W", "S", "Se", "W", "S", "Se", "W", "S", "Se", "W", "S", "Se", "W", "S", "Se", "W", "S", "Se", "W", "W", "W", "W", "W", "W", "W", "W", "W", "W", "W", "W", "W", "W", "W", "W", "W", "W", "W", "W", "W", "W", "W", "W", "W", "W", "W", "W", "W", "W", "W", "W", "W", "W", "W", "W", "W", "W", "W", "W", "W", "W", "W", "W", "W"], "positions_A": [[2.546, 3.412, 20.132], [2.443, 5.297, 21.611], [2.489, 5.267, 18.332], [4.037, 6.216, 20.081], [3.93, 8.043, 21.66], [3.912, 8.134, 18.409], [2.291, 9.011, 20.163], [2.287, 10.877, 21.694], [2.259, 10.877, 18.454], [3.902, 11.805, 20.163], [3.979, 13.712, 21.618], [3.928, 13.644, 18.374], [2.38, 14.629, 20.079], [2.509, 16.464, 21.637], [2.508, 16.548, 18.362], [4.152, 17.424, 20.137], [4.198, 19.256, 21.707], [4.218, 19.314, 18.459], [2.591, 20.206, 20.192], [2.553, 22.101, 21.676], [2.589, 22.042, 18.438], [1.47, 2.193, 15.886], [-0.168, -0.002, 15.898], [1.696, 6.544, 15.812], [-0.063, 4.37, 15.847], [1.778, 10.894, 15.892], [0.159, 8.707, 15.887], [1.598, 15.25, 15.804], [0.11, 13.079, 15.868], [-0.137, 17.418, 15.868], [0.0, 2.178, 13.664], [1.616, 0.0, 13.664], [0.0, 6.533, 13.664], [1.616, 4.355, 13.664], [0.0, 10.888, 13.664], [1.616, 8.711, 13.664], [0.0, 15.244, 13.664], [1.616, 13.066, 13.664], [1.616, 17.421, 13.664], [1.616, 2.178, 11.423], [1.616, 19.599, 11.423], [1.616, 6.533, 11.423], [0.0, 4.355, 11.423], [1.616, 10.888, 11.423], [0.0, 8.711, 11.423], [1.616, 15.244, 11.423], [0.0, 13.066, 11.423], [0.0, 17.421, 11.423], [0.0, 2.178, 9.173], [0.0, 19.599, 9.173], [0.0, 6.533, 9.173], [1.616, 4.355, 9.173], [0.0, 10.888, 9.173], [1.616, 8.711, 9.173], [0.0, 15.244, 9.173], [1.616, 13.066, 9.173], [1.616, 17.421, 9.173], [1.616, 2.178, 7.003], [0.0, 0.0, 7.003], [1.616, 6.533, 7.003], [0.0, 4.355, 7.003], [1.616, 10.888, 7.003], [0.0, 8.711, 7.003], [1.616, 15.244, 7.003], [0.0, 13.066, 7.003], [0.0, 17.421, 7.003]]}}], "notes_on_the_results": {"notes": ["the sheet is polar, so its ionisation energy and affinity are those of the side that faces the contact; on the free sheet's far side the vacuum level differs from that side's by +0.71 eV, in r²SCAN", "the sheet is chemically bound, by over 1 J/m², so mixed states may lie in its gap, and the barriers only say where the free sheet's edges would lie"]}, "run_times": ["starting structure from the learned potential PET-MAD, 2 runs (57 to 66 atoms): 45 to 59 s each on 16 vCPUs (AMD EPYC, Intel Xeon).", "r²SCAN+rVV10 relaxation in our DFT code, 2 runs (57 to 66 atoms): 757 to 1,008 s each on 16 vCPUs (Intel Xeon).", "r²SCAN+rVV10 single point in our DFT code, 2 runs (57 to 66 atoms): 183 to 284 s each on 16 vCPUs (AMD EPYC, Intel Xeon).", "r²SCAN+rVV10 single points on the whole and its two parts in our DFT code, 2 runs (57 to 66 atoms): 235 to 260 s each on 16 vCPUs (AMD EPYC)."]}